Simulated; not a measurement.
{"formula": "PtHg2", "space_group": "P4/mmm", "property": "relaxed structure and ground state", "method": {"name": "B3LYP", "program": "dft", "in_general": "The crystal is relaxed with density functional theory in a plane-wave PAW code, using B3LYP, a hybrid functional that was fitted to molecules, with a fifth of exact exchange, with spin. DFT starts from a learned potential's guess (PET-MAD or PET-OMat) where that lies near the starting structure, and from the starting structure too where the guess goes far. A few collinear magnetic orders are tried wherever a moment survives, and the relaxation keeps the starting symmetry unless such an order lowers it. All this is at 0 K, for perfectly ordered crystals, without zero-point energy, spin–orbit coupling, a Hubbard U or long-range dispersion forces. Here r²SCAN relaxes each crystal first and searches its magnetic orders. B3LYP then relaxes it again on a coarser k-mesh, and its energy is corrected to the usual mesh by the change that r²SCAN shows between the two. In HSE06, where we tested it, that leaves an error of about 2 meV per atom in an insulator, and up to 20 in a metal. Where both functionals give a crystal no moments and a gap of over 0.15 eV, and r²SCAN shows that the coarser mesh displaces its structure, that is corrected in the same way."}, "notes": ["B3LYP began from r²SCAN's result, and ran on a coarser k-mesh. Its energy is corrected to the usual mesh by the change that r²SCAN shows between the two, which in a metal leaves it uncertain by 5 to 20 meV per atom."], "values": {"volume_Å3_per_atom": 23.96, "density_g_per_cm3": 13.77, "formation_energy_eV_per_atom": -0.026, "band_gap_eV": 0.0, "magnetic_order": "none"}, "structure": {"cell": {"a": 4.885, "c": 3.012}, "sites": [["Pt", "1a", 0, 0, 0], ["Hg", "2e", 0, 0.5, 0.5]], "relaxed_in": "B3LYP", "starting_structure": "a measured one from the Crystallography Open Database", "before_relaxation": {"space_group": "P4/mmm", "cell": {"a": 4.687, "c": 2.913}, "sites": [["Pt", "1a", 0, 0, 0], ["Hg", "2e", 0, 0.5, 0.5]]}}, "measured": ["Measured at an unlisted temperature: a = 4.687 Å and c = 2.913 Å (Monatshefte für Chemie 84, 211, 1953; COD 1523216). The relaxed volume is 12.3% larger."], "notes_on_the_results": {"notes": ["Relaxed PtHg₂: space group P4/mmm, 3 atoms in the primitive cell, 23.96 Å³ per atom, 13.77 g/cm³", "Neighbours: Pt has 8 Hg at 2.87 Å and 2 Pt at 3.01 Å. Hg has 4 Pt at 2.87 Å and 6 Hg (2 at 3.01 and 4 at 3.45 Å).", "Formation energy: −0.026 eV per atom, from fcc Pt (space group Fm-3m, ferromagnetic in the lowest state that our search found in B3LYP, unlike the real metal) and solid Hg (space group R-3m).", "Magnetism: no moments. No lower state with moments came from a search in r²SCAN, or from a start with high spins in B3LYP.", "r²SCAN had relaxed the crystal to 22.34 Å³ per atom.", "Band gap (B3LYP): none, so it is a metal."]}, "run_times": {"this_calculation": ["r²SCAN single point, 6 runs (3 atoms): from 2 s (539 k-points) to 15 s (2,940 k-points) on 4 vCPUs, summing to 46 s.", "r²SCAN relaxation (3 atoms, 576 k-points, 5 steps): 39 s on 4 vCPUs (Intel Xeon).", "r²SCAN relaxation (3 atoms, 3,000 k-points, 6 steps): 13 s on 16 vCPUs (AMD EPYC).", "B3LYP single point, 3 runs (3 atoms, 539 k-points): from 83 s to 3.9 min (spin-polarised) on 16 vCPUs (Intel Xeon), summing to 7.6 min.", "B3LYP relaxation (3 atoms, 539 k-points, 5 steps): 2.1 min on 16 vCPUs (AMD EPYC).", "Together these used 2.7 vCPU-hours."]}}